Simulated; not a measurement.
{"formula": "CaLa3S4", "space_group": "Pm-3m", "property": "plasma frequency and Fermi velocity", "method": {"name": "r²SCAN+rVV10", "program": "The DFT code and BoltzTraP2 26.3.1", "known_error": "In our tests on 28 metals, its plasma frequencies missed the measured ones by 13% in the median and were mostly too high, most of all in the magnets Fe and FeSn, at 1.7 and 2.6 times the measured."}, "notes": ["BoltzTraP2 interpolated the bands from 280 irreducible k-points. The sums over the Fermi surface are at 300 K, without spin–orbit coupling. The plasma frequency is Drude's, unscreened. All electrons are taken to have one mean free path λ, which isn't calculated. Correlations that make electrons heavier are left out."], "structure": {"cell": {"a": 5.831}, "sites": [["Ca", "1a", 0, 0, 0], ["La", "3c", 0, 0.5, 0.5], ["S", "1b", 0.5, 0.5, 0.5], ["S", "3d", 0.5, 0, 0]], "relaxed_in": "r²SCAN+rVV10", "starting_structure": "a calculated one from the Alexandria database"}, "values": {"plasma_frequency_eV": 4.97, "rms_fermi_velocity_1e5_m_per_s": 7.48, "resistivity_times_mean_free_path_1e-16_ohm_m2": 15.3}, "ground_state": {"method": "r²SCAN+rVV10", "program": "dft", "energy_above_hull_meV_per_atom": 38, "magnetic_order": "none"}, "notes_on_the_results": {"notes": ["On their own k-mesh, these sums have 0.42 states per eV and atom at the Fermi level."]}, "run_times": {"this_property": ["r²SCAN+rVV10 single point with band energies, 2 runs (8 atoms, 256 k-points): 12 s (bands at 28 k-points) and 17 s (bands at 56 k-points) on 4 vCPUs (Intel Xeon).", "r²SCAN+rVV10 single point with band energies, 5 runs (8 atoms, 256 k-points): from 8 s (bands at 110 k-points) to 22 s (bands at 320 k-points) on 16 vCPUs (Intel Xeon), summing to 71 s.", "BoltzTraP2, band interpolation and Boltzmann transport, 4 runs (8 atoms, 6 bands): from 6 s (110 irreducible k-points) to 8 s (28 irreducible k-points) on 4 vCPUs (AMD EPYC), summing to 28 s.", "Together these used 23 vCPU-minutes."]}}